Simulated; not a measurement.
{"formula": "NaTbP2S6", "space_group": "P-1", "property": "surface energy and band edges", "of": {"face": "(1 0 1)", "termination": "2 S, with S at 0.59 Å beneath it as cut"}, "method": {"name": "r²SCAN on a slab, with HSE06 for the band edges that are marked so", "program": "our DFT code", "known_error": "In our tests on ten faces, ionisation energies were on average 0.4 eV off in HSE06 and 0.8 in r²SCAN, and up to 1.1 and 1.7 too low (MgO), and seven faces' affinities 0.3 and 0.4 eV off on average, and up to 0.9 and 1.2; the surface energy is untested."}, "notes": ["The band edges are the crystal's own, and leave out the face's states in the gap.", "The cut breaks 4.9 Na–S (2.96 to 3.16 Å) and 4.9 Tb–S (2.79 to 3.12 Å) bonds per nm², for the two new faces together.", "The band edges leave out the 4f levels of Tb, which may really lie in the gap and set the ionisation energy or the affinity.", "The slab is bare and stoichiometric. A learned potential (PET-OMat) chose its cut and starting positions, from which r²SCAN relaxed it, with its middle held. A reconstruction may have been missed.", "The remaining notes are on the crystal's structure and ground state.", "Tb is calculated as trivalent, with its 4f electrons held in the core, so their moment and levels are left out. Its PAW file is pslibrary's, regenerated with an added f projector that was set by agreement with VASP.", "The gap in r²SCAN is usually too narrow, but the 4f levels that are left out, above all Pr's and Tb's, can really lie inside a wide gap, and make the real one narrower still."], "structure": {"cell": {"a": 6.945, "b": 7.171, "c": 9.165, "alpha": 87.12, "beta": 87.93, "gamma": 87.78}, "sites": [["Na", "2i", 0.0302, 0.1015, 0.223], ["Tb", "2i", 0.4789, 0.6186, 0.2484], ["P", "2i", 0.1474, 0.5393, 0.5289], ["P", "2i", 0.4344, 0.8925, 0.9356], ["S", "2i", 0.1456, 0.5346, 0.7497], ["S", "2i", 0.1957, 0.7889, 0.4285], ["S", "2i", 0.2068, 0.8008, 0.0599], ["S", "2i", 0.3327, 0.3368, 0.4525], ["S", "2i", 0.3574, 0.3168, 0.0618], ["S", "2i", 0.3724, 0.0181, 0.7412]], "relaxed_in": "r²SCAN", "starting_structure": "a calculated one from the Open Quantum Materials Database", "slab": {"atoms": 60, "thickness_A": 16.9, "surface_cell": {"a": 7.17, "b": 11.3, "gamma": 89.0}}}, "values": {"surface_energy_J_per_m2": 0.28, "ionisation_energy_eV": 6.25, "electron_affinity_eV": 3.33, "ionisation_energy_hse06_eV": 6.65, "electron_affinity_hse06_eV": 3.08, "gap_at_face_eV": 2.79, "empty_surface_states_below_conduction_bottom_eV": 0.13, "tensile_surface_stress_averaged_over_directions_N_per_m": 0.3, "outer_atoms_move_out_from_slab_middle_A": {"S": -0.07}}, "ground_state": {"method": "r²SCAN", "program": "our DFT code", "energy_above_hull_meV_per_atom": 0, "magnetic_order_without_4f_moments": "none"}, "run_times": {"this_property": ["The learned potential PET-OMat, first guess at the structure, which DFT may not use (20 atoms): 8 s on 4 vCPUs (Intel Xeon).", "The learned potential PET-OMat, screening and relaxations of candidate slabs, 3 runs (at most 128 atoms): from 68 s (1 face) to 12 min (15 faces) on 16 vCPUs, summing to 16 min.", "Our DFT code, r²SCAN relaxation in a fixed cell (40 atoms, 6 k-points, cell with vacuum, 5 steps): 5 s on one H100 GPU.", "Our DFT code, r²SCAN relaxation in a fixed cell, 5 runs (cell with vacuum): from 27 s (40 atoms, 6 k-points, 4 steps) to 2.2 min (120 atoms, 4 k-points, 7 steps) on 16 vCPUs (AMD EPYC), summing to 5.2 min.", "Our DFT code, r²SCAN single point, 4 runs: from 13 s (20 atoms, 30 k-points) to 54 s (40 atoms, 6 k-points, cell with vacuum) on 4 vCPUs, summing to 97 s.", "Our DFT code, r²SCAN single point, 8 runs (cell with vacuum): from 13 s (40 atoms, 4 k-points) to 71 s (120 atoms, 4 k-points) on 16 vCPUs (AMD EPYC), summing to 3.6 min.", "Our DFT code, r²SCAN single point with band energies, 3 runs (cell with vacuum): from 61 s (60 atoms, 6 k-points, bands at 17 k-points) to 2.6 min (120 atoms, 4 k-points, bands at 14 k-points) on 16 vCPUs (AMD EPYC), summing to 4.6 min.", "Our DFT code, r²SCAN single point with band energies, 2 runs (20 atoms, bands at 1 k-point): 11 s (18 k-points) and 13 s (24 k-points) on 4 vCPUs (AMD EPYC).", "Our DFT code, HSE06 single point with band energies (20 atoms, 24 k-points, bands at 2 k-points): 2.6 min on 32 vCPUs (AMD EPYC).", "Our DFT code, HSE06 single point, 2 runs (40 atoms, 4 k-points, cell with vacuum): 14 to 19 min each on 16 vCPUs (AMD EPYC).", "Our DFT code, HSE06 single point (80 atoms, 2 k-points, cell with vacuum): 34 min on 32 vCPUs (AMD EPYC).", "Together these used 36 vCPU-hours and 5 s of an H100.", "These runs were for 3 cuts of its faces together."]}}